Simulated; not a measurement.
{"formula": "SrVO3", "space_group": "P4/mbm", "property": "orbital make-up of the electronic states", "method": {"name": "r²SCAN+U (U = 1 eV on V), with Löwdin's projections of the states", "program": "our DFT code", "known_error": "In our tests on eleven compounds of Cr to Ni, VASP's U, which acts on other orbitals than our DFT code's, gave the d states 1 to 9 points more of the valence edge, in one made the lowest empty state another band's, and moved the d states' centre up by up to 0.4 eV and the anion's p down by up to 0.6 in the five where those were compared, while another choice of orbitals often changes a share by 10 to 60% of itself."}, "notes": ["Our DFT code projects the states on free atoms' orbitals, made orthogonal by Löwdin's method, and our own script averages over energy, so counts and shares are approximate.", "A shell's centre is the mean energy of the middle 80% of its filled states, over all its element's atoms, and its marks are the means around their 10% and 90% points. Its count includes its share of the bonds, so a formally empty shell has one too.", "What a shell has below the lowest energy that is counted, as in the 2s bands of N, O and F, is left out, so its count can be short.", "Energies are from the valence-band top, and states are counted down to −12 eV. A shell may have gaps between its marks, so its centre is a mean and needn't be a level. Weight in a distant band can pull a mark far out, and the centre too.", "The U lowers the filled states of the shell that it acts on and raises the empty ones, so these figures depend on its size.", "The shares of the highest filled and the lowest empty state are means over any states that are degenerate with them. Those within 0.3 eV can differ, since a flatter band nearby can outweigh that state.", "The rest of the states lies in shells that aren't named, such as most elements' outer s, or in no orbital, as between the atoms. Most metals' empty p shells aren't projected on, so their neighbours' counts and shares take in part of that weight.", "The empty d shell of Sr is projected on for the shares, and not for the counts.", "The d shell of Sr is wide enough to take in part of the neighbours' states, so its weight in the filled states can be too high.", "The remaining notes are on the crystal's structure and ground state.", "r²SCAN+U can choose the wrong magnetic order, or give one to a crystal that really has none.", "A U can give moments to a compound with one d electron that really has none, as it does the metal SrVO₃, and VO₂, whose ions really pair."], "caution": "The crystal's structure or ground state is in some doubt; see the notes after the results.", "structure": {"cell": {"a": 5.406, "c": 3.936}, "sites": [["Sr", "2a", 0, 0, 0], ["V", "2c", 0, 0.5, 0.5], ["O", "2d", 0, 0.5, 0], ["O", "4h", 0.2407, 0.7407, 0.5]], "relaxed_in": "r²SCAN+U (U = 1 eV on V)", "starting_structure": "a calculated one from the Open Quantum Materials Database"}, "values": {"filled_shells": {"V 3d": {"electrons_per_atom": 3.0, "centre_eV": -3.71, "lower_mark_eV": -5.8, "upper_mark_eV": -0.1}, "O 2p": {"electrons_per_atom": 5.1, "centre_eV": -3.58, "lower_mark_eV": -5.6, "upper_mark_eV": -1.7}}, "shares_within_0.3_eV_of_the_valence_band_top_percent": {"V 3d": 67, "O 2p": 30, "Sr 4d": 2, "the rest": 2}, "shares_within_0.3_eV_of_the_conduction_band_bottom_percent": {"V 3d": 83, "O 2p": 15, "Sr 4d": 1}, "shares_of_the_highest_filled_state_percent": {"V 3d": 58, "O 2p": 40, "the rest": 1}, "shares_of_the_lowest_empty_state_percent": {"V 3d": 84, "O 2p": 14, "Sr 4d": 1}}, "ground_state": {"method": "r²SCAN+U", "program": "our DFT code", "energy_above_hull_meV_per_atom": 0, "magnetic_order": "antiferromagnetic"}, "notes_on_the_results": {"notes": ["The remaining notes are on the crystal's structure and ground state.", "The crystal's relaxation began in space group Pnma with 20 atoms in the primitive cell, and ended within 0.03 Å of the higher symmetry of space group P4/mbm.", "The electrons with a U may settle in several states, and this is the lowest that a search found in this cell."]}, "run_times": {"this_property": ["Our DFT code, r²SCAN+U single point with density of states, 2 runs (20 atoms, 144 k-points, 700-point k-mesh for the density of states, spin-polarised): 26 to 34 s each on 16 vCPUs (AMD EPYC).", "Of these, the runs added for the analysis of the shells (methods run: r²SCAN+U) used 9.1 vCPU-minutes.", "Of these, the runs added for the analysis of the band edges (methods run: r²SCAN+U) used 6.9 vCPU-minutes.", "A calculation may also rest on runs that weren't added for it."]}}